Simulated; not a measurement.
{"formula": "Zn3Al5", "space_group": "P4/mmm", "property": "optical response and colour of a metal", "method": {"name": "r²SCAN", "program": "dft", "known_error": "In our tests on 21 metals, its reflectance near 633 nm missed the measured one by 4 percentage points in the median, but by 19 to 28 in copper, TiN and AuAl₂, and in an earlier test by 38 in VN."}, "notes": ["The spectrum is that of independent particles, without local fields or spin–orbit coupling. The free electrons' damping isn't calculated, but taken as 0.1 eV. The transitions between bands are smeared by 0.1 eV, and their lifetimes, which would smooth peaks and dips, are left out.", "A reflectance is a flat surface's at normal incidence, and the colour is that of its mirror reflection in daylight. They and ε are means over polarisations. The film is free-standing and has that mean ε, and the sunlight is AM1.5G. The sphere is far smaller than the wavelength, and a value for a range is a mean over photon energy. The dip is the lowest clear local minimum from 390 to 750 nm, and its place is only rough.", "The lowest plasmon is taken as the first energy at which ε₁ rises through zero with an ε₂ under 2, or under 5 if that zero is sharp. The strongest peak of energy loss can lie far higher. Over 8 eV ε₁ often grazes zero, so the plasmon can be many eV wide, and another zero could have counted. Its energy hasn't been tested against measurement."], "structure": {"cell": {"a": 2.812, "c": 15.545}, "sites": [["Zn", "1a", 0, 0, 0], ["Zn", "2h", 0.5, 0.5, 0.1183], ["Al", "1b", 0, 0, 0.5], ["Al", "2g", 0, 0, 0.242], ["Al", "2h", 0.5, 0.5, 0.3721]], "relaxed_in": "r²SCAN", "starting_structure": "a calculated one from the Alexandria database"}, "values": {"unscreened_plasma_energy_of_free_electrons_eV": 10.33, "least_unscreened_plasma_energy_over_polarisations_eV": 8.94, "polarisation_of_plasmon_and_onset": "across c", "lowest_plasmon_eV": 14.72, "interband_onset_eV": null, "reflectance_percent": {"450 nm": 88, "550 nm": 87, "633 nm": 82, "650 nm": 81}, "permittivity_at_633_nm": {"ε1": -41, "ε2": 37}, "dip_in_reflectance": {"wavelength_nm": 670, "reflectance_percent": 80}, "interband_ε2": {"0.5 eV": 229, "0.75 eV": 79, "1 eV": 46, "1.25 eV": 30, "1.5 eV": 26, "2 eV": 34, "3 eV": 8.1, "5 eV": 1.7}, "plasmonic_quality_−ε1/ε2_at_633_nm": 1.1, "colour_CIELAB": {"L*": 94, "a*": -2, "b*": -2, "C*": 2}, "sunlight_absorbed_by_an_opaque_piece_percent": 11, "daylight_through_a_10_nm_film_percent": 8, "width_of_hyperbolic_range_eV": 0.0, "absorption_of_a_small_sphere_in_water_um2_per_um3": {"400 to 700 nm": 3.6, "700 to 1350 nm": 0.95}, "mean_interband_ε2_from_800_to_2500_nm": 65}, "ground_state": {"method": "r²SCAN", "program": "dft", "energy_above_hull_meV_per_atom": 17, "magnetic_order": "none"}, "notes_on_the_results": {"notes": ["The free electrons' plasma energy is 10.33 eV (11.0 across c and 8.9 along c). The plasmon is given for light polarised across c, where the crystal conducts best. With the transitions between bands, the lowest plasmon lies at 14.72 eV, where that polarisation's ε₁ rises through zero and ε₂, with the free electrons' part, is 0.29.", "Up to 8 eV, the mean ε₂ of the transitions between bands has a local peak of 37 at 1.9 eV. For light polarised across c, the ε₂ of the transitions between bands is already over 1 at 0.3 eV, the lowest energy that is looked at, so no onset is given. A clear window, in which it stays under 1 just above the plasmon, is looked for only where the plasmon lies under 5 eV.", "At 633 nm, depending on the polarisation, it reflects 79% across c and 88% along c, a contrast of 9 points.", "Between 0.5 and 5 eV, a small sphere of it in water absorbs with its most prominent peak at 1.83 eV, where its cross-section for each volume is 3.5 μm² per μm³ and ε is −25 + 29i for the polarisation that absorbs most. By 5 eV that cross-section has risen further, to 43. The sphere's plasmon needs ε₁ near −3.5 and a small ε₂."]}, "run_times": {"this_property": ["r²SCAN single point with independent-particle optics (8 atoms, 484 k-points, 242-point k-mesh for the optics, 66 bands, k·p interpolation between the k-points): 65 s on 4 vCPUs (AMD EPYC)."]}}